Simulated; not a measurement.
{"property": "core-level binding energies and their shifts (XPS)", "surface": "hydroxylated β-Ga₂O₃(010), with 5.8 terminal OH and 5.8 bridging OH per nm²", "species": "Hacac (acetylacetone (enol)), after a reaction on the surface. It is split into C5H7O2 (bonded to the surface's Ga) and H (bonded to the surface's O). Within the adsorbate 1 O–H bond opened.", "structure_from": "r²SCAN+rVV10 in our DFT code relaxed it, after a search with a learned potential. That search was for the whole adsorbate and met this product on the way, so other products may lie lower, and the barrier to it wasn't calculated. In that functional it lies at -1.26 eV from the clean slab and the free adsorbate.", "series": ["Core levels of the products of the adsorption of Hacac on hydroxylated crystalline oxides, changing the oxide", "Core levels of the products of the adsorption of Hacac on β-Ga₂O₃(010), changing how the surface is ended"], "slab": "The slab was cut from the bulk crystal, with 6 planes, of which the lowest 2 are held. Water was split on it, at places that were sought with the learned potential PET-MAD and ranked in r²SCAN+rVV10. Its back has the same ending, which is held too. Here its cell has 40 H, 90 O, 48 Ga and 5 C in all, on 1.37 nm², which makes 0.73 of the added species per nm². The clean face is metastable, as a rearranged form of a slab of 168 atoms lies about 0.9 eV lower in r²SCAN+rVV10.", "definition": "A binding energy is the energy that takes one electron out of that atom's core shell, with the other electrons relaxed and the nuclei held, as in the main line of an X-ray photoelectron spectrum (XPS). It counts from the clean face's vacuum level, with the substrate's own lines held where they are on the clean face, as spectra are aligned in practice. A measured spectrum counts from the sample's Fermi level, and so lies several eV lower, so it's the distances between the lines here, the substrate's included, that compare with one. A shift is this line less the other, so that a positive one is a higher binding energy. Its initial-state part is the change in the depth of the shell's Kohn–Sham level without a hole, and its final-state part is the rest, which is negative where the hole is better screened. Satellites, multiplets and vibrations are left out.", "method": "Plane-wave PAW DFT in VASP 6.6.1, in r²SCAN, HSE06 and PBEsol, all on that one structure, with a cutoff of 450 eV, real-space projectors, Gaussian smearing of 0.05 eV, the Γ point, and the Coulomb kernel cut off across the vacuum. The PAW files are H, O, Ga_d and C. Each energy is the difference of two self-consistent total energies, with and without the hole (ΔSCF). The hole is spherical and has no spin, and the rest of the core is frozen. The runs have no spin. The electron leaves the slab. Our own classical correction turns the thin slab, with a hole in every cell, into a thick solid with one hole. It treats the hole as a charge in a layered dielectric (after Komsa and Pasquarello, Phys. Rev. Lett. 110, 095505, 2013), whose permittivity is the slab's own answer to a field in r²SCAN. With a hole the bands' fillings are held, with few or no empty bands, so VASP's warnings of too few bands and of their order are expected. The energy is minimised until a step gains under 3 meV, or for at most 16 steps (twice, if those still gain over 30), in PBEsol from the ground state's orbitals, and then in each other functional from the last one's. That aims at the state which grows out of the ground state, though where the hole pulls an empty level down, electrons can drift into it. Charges are Bader's, from critic2, and count the hole's own. They're only a rough guide to a shift, since a hole makes its atom's basin swell, and the border between two atoms of one element moves easily. So a species' gain of Bader electrons overstates what the hole draws from the slab, most of all where its atom is bonded to the surface. A bond here is a distance within about 0.4 Å of the sum of two covalent radii.", "scale": "The calculation gives only differences, so each functional is made to match one measured line of each element, which no shift depends on: O 1s at 539.9 eV in H2O gas (as given by Ozaki et al., 2016); C 1s at 290.84 eV in CH4 gas (as given by Wang and Chong, 2025); Ga 2p3/2 at 1116.4 eV from the Fermi level in gallium (as given by the X-Ray Data Booklet), with HSE06 made to match r²SCAN on GaMe3 gas instead. ", "known_errors": "Our lab check was on OH, water and small molecules on oxides, half of them on TiO₂. r²SCAN missed 14 measured shifts between two lines of one element in one sample by 0.30 eV on average, or 11% of their mean size (HSE06 by 0.31 eV and PBEsol by 0.29 eV), and by 1.1 at most, and had the right sign in 14 of the 14 of 0.2 eV or more. It missed 4 distances between lines of unlike elements by 0.34 eV on average, or 0.16% (HSE06 by 0.26 eV and PBEsol by 0.53 eV), and by 0.5 at most. That met our own marks. It had no case like this one, with such a species on this sort of substrate, so these values' errors may be larger. The scale of Ga is set in a metallic crystal, and carries over to other materials less well. On such scales r²SCAN's binding energies of gases were off from measurements by -0.1 to +0.1 eV for Sn, -1.2 to -0.3 eV for Ti, -1.1 to -0.3 eV for Cr, +0.3 to +0.4 eV for Fe and +0.2 to +0.9 eV for Co (at most 0.3%), and no other element was tested. A distance between such a line and another element's has that error too, and shifts between like compounds should be surer. On the molecules by which we chose the PAW files, r²SCAN's shifts differed on average from those of all-electron PySCF, whose whole core relaxes, by 0.03 eV for O (2%; 8 molecules; 0.05 eV in the final-state part alone), 0.05 eV for C (1%; 10 molecules; 0.03 eV in the final-state part alone) and 0.04 eV for Ga (2%; 4 molecules; 0.29 eV in the final-state part alone). In tests on a few insulators and semiconductors, a line moved by 0.03 eV on average and 0.16 at most with the holes twice as far apart, at the same coverage (21 holes, in PBEsol); by 0.03 eV on average and 0.10 at most with a thicker slab (9 holes, in PBEsol); by 0.01 eV on average and 0.08 at most with a finer k-mesh (15 holes, in PBEsol); by 0.03 eV on average and 0.13 at most with a cutoff of 600 eV and exact projectors (9 holes, in r²SCAN). Between our thin slabs of one compound, the distance of the substrate's own lines from each other varies by up to about 0.4 eV (0.7 in SrTiO₃). No shift of a surface species from a free molecule was checked against measurements, and such a one also has the error of the face's vacuum level. The lines are for this coverage, and include the field of the species in the other cells. In three PBEsol tests outside metals, a quarter of the coverage moved a line by 0.14 to 0.37 eV, or 14 to 27% of the species' change to the vacuum level. A line also depends on its structure: bonds 0.02 Å shorter moved one molecule's Hf 4f by 0.22 eV.", "substrate": {"about": "Its own lines are of a hole on one atom near the clean slab's middle, which is only 6 Å under its outermost atoms, moved by their initial-state shifts to the mean of that element's atoms there.", "binding_energy_eV": {"Ga 2p3/2": {"r²SCAN": 1122.49, "HSE06": 1122.66, "PBEsol": 1122.23}, "O 1s": {"r²SCAN": 535.74, "HSE06": 535.76, "PBEsol": 535.77}}, "standard_deviation_of_those_atoms'_levels_in_r²SCAN_eV": {"Ga": 0.1, "O": 0.19}, "electronic_permittivity_in_the_slab's_middle_in_r²SCAN": 3.7, "change_of_the_vacuum_level_from_the_clean_face's_in_r²SCAN_eV": -0.6}, "lines": [{"line": "O 1s", "atom": "O1", "which_is": "O in C5H7O2, bonded to C, and to Ga of the surface", "atoms_like_it_with_itself": 1, "bond_lengths_ang": {"C": [1.28], "surface Ga": [2.04]}, "hydrogen_bonds": ["accepted from O, 2.13 Å from the H"], "height_over_the_clean_face's_outermost_heavy_atom_ang": -0.3, "binding_energy_eV": {"r²SCAN": 536.61, "HSE06": 536.56, "PBEsol": 536.62}, "shifts": [{"from": "the substrate's own line", "eV": {"r²SCAN": 0.87, "HSE06": 0.8, "PBEsol": 0.85}, "initial-state_part_in_r²SCAN_eV": 0.39, "final-state_part_in_r²SCAN_eV": 0.48}, {"from": "free Hacac's O bonded to C", "eV": {"r²SCAN": -0.61, "HSE06": -0.63, "PBEsol": -0.71}, "initial-state_part_in_r²SCAN_eV": 0.66, "final-state_part_in_r²SCAN_eV": -1.27}], "in_r²SCAN": {"bader_charge_without_and_with_the_hole_e": [-1.25, -0.75], "species'_gain_of_bader_electrons_with_the_hole": 0.17, "correction_for_the_hole's_images_already_included_eV": 2.67}}, {"line": "C 1s", "atom": "C2", "which_is": "C in C5H7O2, bonded to O and 2 C", "atoms_like_it_with_itself": 2, "bond_lengths_ang": {"O": [1.28], "C": [1.41, 1.5]}, "height_over_the_clean_face's_outermost_heavy_atom_ang": 1.0, "binding_energy_eV": {"r²SCAN": 292.1, "HSE06": 292.35, "PBEsol": 291.99}, "shifts": [{"from": "free Hacac's C bonded to O and 2 C (the mean of 2 such atoms, at 292.87 eV in r²SCAN)", "eV": {"r²SCAN": -0.76, "HSE06": -0.69, "PBEsol": -0.86}, "initial-state_part_in_r²SCAN_eV": 0.55, "final-state_part_in_r²SCAN_eV": -1.31}], "in_r²SCAN": {"bader_charge_without_and_with_the_hole_e": [0.84, -0.36], "species'_gain_of_bader_electrons_with_the_hole": 0.19, "range_of_the_like_atoms'_initial-state_shifts_from_this_one_eV": [0.0, 0.07], "correction_for_the_hole's_images_already_included_eV": 2.73}}, {"line": "O 1s", "atom": "O3", "which_is": "O in C5H7O2, bonded to C", "atoms_like_it_with_itself": 1, "bond_lengths_ang": {"C": [1.27]}, "hydrogen_bonds": ["accepted from O, 1.64 Å from the H", "accepted from O, 1.47 Å from the H"], "height_over_the_clean_face's_outermost_heavy_atom_ang": 0.6, "binding_energy_eV": {"r²SCAN": 536.82, "HSE06": 536.78, "PBEsol": 536.85}, "shifts": [{"from": "the substrate's own line", "eV": {"r²SCAN": 1.08, "HSE06": 1.03, "PBEsol": 1.08}, "initial-state_part_in_r²SCAN_eV": 0.53, "final-state_part_in_r²SCAN_eV": 0.55}, {"from": "free Hacac's O bonded to C", "eV": {"r²SCAN": -0.39, "HSE06": -0.4, "PBEsol": -0.48}, "initial-state_part_in_r²SCAN_eV": 0.8, "final-state_part_in_r²SCAN_eV": -1.19}], "in_r²SCAN": {"bader_charge_without_and_with_the_hole_e": [-1.24, -0.74], "species'_gain_of_bader_electrons_with_the_hole": 0.18, "correction_for_the_hole's_images_already_included_eV": 2.72}}, {"line": "C 1s", "atom": "C4", "which_is": "C in C5H7O2, bonded to 3 H and C", "atoms_like_it_with_itself": 1, "bond_lengths_ang": {"H": [1.09, 1.09, 1.1], "C": [1.5]}, "height_over_the_clean_face's_outermost_heavy_atom_ang": 1.5, "binding_energy_eV": {"r²SCAN": 289.91, "HSE06": 289.99, "PBEsol": 289.84}, "shifts": [{"from": "free Hacac's C bonded to 3 H and C (the mean of 2 such atoms, at 291.05 eV in r²SCAN, which lie from 290.88 to 291.21)", "eV": {"r²SCAN": -1.13, "HSE06": -1.1, "PBEsol": -1.2}, "initial-state_part_in_r²SCAN_eV": 0.03, "final-state_part_in_r²SCAN_eV": -1.16}], "in_r²SCAN": {"bader_charge_without_and_with_the_hole_e": [-0.05, -1.15], "species'_gain_of_bader_electrons_with_the_hole": 0.11, "correction_for_the_hole's_images_already_included_eV": 2.78}}, {"line": "C 1s", "atom": "C5", "which_is": "C in C5H7O2, bonded to 3 H and C", "atoms_like_it_with_itself": 1, "bond_lengths_ang": {"H": [1.09, 1.09, 1.09], "C": [1.5]}, "height_over_the_clean_face's_outermost_heavy_atom_ang": 2.8, "binding_energy_eV": {"r²SCAN": 290.64, "HSE06": 290.72, "PBEsol": 290.57}, "shifts": [{"from": "free Hacac's C bonded to 3 H and C (the mean of 2 such atoms, at 291.05 eV in r²SCAN, which lie from 290.88 to 291.21)", "eV": {"r²SCAN": -0.4, "HSE06": -0.37, "PBEsol": -0.47}, "initial-state_part_in_r²SCAN_eV": 0.51, "final-state_part_in_r²SCAN_eV": -0.91}], "in_r²SCAN": {"bader_charge_without_and_with_the_hole_e": [-0.01, -1.12], "species'_gain_of_bader_electrons_with_the_hole": 0.1, "correction_for_the_hole's_images_already_included_eV": 2.96}}, {"line": "C 1s", "atom": "C6", "which_is": "C in C5H7O2, bonded to H and 2 C", "atoms_like_it_with_itself": 1, "bond_lengths_ang": {"H": [1.08], "C": [1.4, 1.41]}, "height_over_the_clean_face's_outermost_heavy_atom_ang": 1.9, "binding_energy_eV": {"r²SCAN": 289.44, "HSE06": 289.48, "PBEsol": 289.48}, "shifts": [{"from": "free Hacac's C bonded to H and 2 C", "eV": {"r²SCAN": -0.7, "HSE06": -0.68, "PBEsol": -0.76}, "initial-state_part_in_r²SCAN_eV": 0.44, "final-state_part_in_r²SCAN_eV": -1.14}], "in_r²SCAN": {"bader_charge_without_and_with_the_hole_e": [-0.08, -1.23], "species'_gain_of_bader_electrons_with_the_hole": 0.15, "correction_for_the_hole's_images_already_included_eV": 2.81}}, {"line": "Ga 2p3/2", "atom": "Ga7", "which_is": "surface Ga bonded to 5 O, and to O of the species", "atoms_like_it_with_itself": 1, "bond_lengths_ang": {"O": [1.91, 1.93, 1.95, 1.95, 2.1], "species O": [2.04]}, "height_over_the_clean_face's_outermost_heavy_atom_ang": -1.8, "binding_energy_eV": {"r²SCAN": 1122.37, "HSE06": 1122.53, "PBEsol": 1122.13}, "shifts": [{"from": "the substrate's own line", "eV": {"r²SCAN": -0.12, "HSE06": -0.13, "PBEsol": -0.1}, "initial-state_part_in_r²SCAN_eV": -0.3, "final-state_part_in_r²SCAN_eV": 0.18}], "in_r²SCAN": {"bader_charge_without_and_with_the_hole_e": [2.01, 2.44], "correction_for_the_hole's_images_already_included_eV": 2.43}}, {"line": "O 1s", "atom": "O8", "which_is": "surface O bonded to 2 H and Ga", "atoms_like_it_with_itself": 1, "bond_lengths_ang": {"H": [0.97, 1.04], "Ga": [1.99]}, "hydrogen_bonds": ["donated to O, 1.47 Å from the H"], "height_over_the_clean_face's_outermost_heavy_atom_ang": -0.1, "binding_energy_eV": {"r²SCAN": 538.74, "HSE06": 538.78, "PBEsol": 538.58}, "shifts": [{"from": "the substrate's own line", "eV": {"r²SCAN": 3.01, "HSE06": 3.02, "PBEsol": 2.8}, "initial-state_part_in_r²SCAN_eV": 1.69, "final-state_part_in_r²SCAN_eV": 1.32}], "in_r²SCAN": {"bader_charge_without_and_with_the_hole_e": [-1.36, null], "correction_for_the_hole's_images_already_included_eV": 2.57}}], "agreement_of_the_functionals": {"shifts_whose_sign_they_agree_on": 9, "shifts_whose_sign_they_disagree_on": 0, "other_shifts_within_0.1_eV_of_zero_in_one_or_more": 1, "their_mean_span": "0.10 eV, or 11% of the shifts' mean size"}, "clean_face's_top_atoms'_binding_energies_in_r²SCAN_eV": ["O bonded to H and Ga, 0.2 Å deep: 536.30", "O bonded to H and Ga, 0.6 Å deep: 536.90", "Ga bonded to 4 O, 1.6 Å deep: 1122.52", "O bonded to H and 2 Ga, 1.7 Å deep: 536.92", "Ga bonded to 5 O, 1.9 Å deep: 1122.60", "Ga bonded to 6 O, 3.2 Å deep: 1122.49", "O bonded to 3 Ga, 1.9 Å deep: 535.66", "O bonded to 4 Ga, 3.3 Å deep: 535.92", "Ga bonded to 4 O, 3.4 Å deep: 1122.70"], "structure": {"about": "In Å, with z along the outward normal. The atoms with lines are numbered, and the rest of the species and the slab's nearest atoms follow.", "cell_ang": [[11.595, 0.0, 0.0], [-2.913, 11.854, 0.0], [0.0, 0.0, 26.0]], "atoms": ["O1 0.00 0.00 0.00", "C2 0.08 -0.21 1.26", "O3 1.23 2.57 0.91", "C4 -0.60 -1.44 1.76", "C5 2.04 2.54 3.13", "C6 0.76 0.61 2.18", "Ga7 1.41 -0.09 -1.48", "O8 3.19 3.96 0.20", "C 1.31 1.89 1.98", "H -0.54 -1.55 2.84", "H -0.13 -2.31 1.28", "H -1.64 -1.42 1.45", "H 0.81 0.23 3.19", "H 1.56 3.50 3.35", "H 2.06 1.92 4.02", "H 3.06 2.76 2.82", "H 3.12 4.88 0.50", "H 2.36 3.43 0.54", "H 0.95 2.15 -0.66", "O 1.14 -1.97 -1.55", "O 2.93 -0.03 -0.30", "O 2.55 -0.04 -3.05", "O 1.26 1.85 -1.55", "Ga 3.89 3.82 -1.65", "O -0.06 -0.18 -2.98", "H -1.36 -1.43 -0.80", "H -0.97 -4.17 0.60", "O -0.09 -4.44 0.32", "H 2.69 -0.08 0.63", "H -1.98 1.40 -0.77", "O -3.14 0.03 -0.14", "O 4.19 5.66 -1.58", "H -3.51 0.44 0.65", "H 3.64 1.41 -0.78", "O 4.15 1.95 -1.46", "O -1.57 1.89 -1.52", "H 4.02 -1.31 -0.94", "H 1.89 -4.29 0.54", "O -1.62 -2.04 -1.51", "Ga -0.24 -2.18 -2.90"]}, "run_times": ["the ground state of a slab in VASP, in PBEsol and then r²SCAN and then HSE06, with its answer to a field (183 atoms): 4,981 s on 16 vCPUs (Intel Xeon).", "a core hole of a slab in VASP, in PBEsol and then r²SCAN and then HSE06, 8 runs (183 atoms): 2,416 to 4,847 s each on 16 vCPUs (AMD EPYC, Intel Xeon)."]}